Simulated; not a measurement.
{"formula": "Ba3ZnIr2O9", "space_group": "P6_3/mmc", "property": "band gap", "method": {"name": "HSE06, without phonons or spin–orbit coupling", "program": "The DFT code (and the DFT code for the ground state's spin–orbit coupling)", "known_error": "In our one test on a magnet of a 4d or 5d metal HSE06's gap was about 2 eV wider than the measured one, and in 44 magnetic insulators of 3d metals it missed by 0.7 eV on average."}, "notes": ["Whether the gap is direct is judged in the zone of the magnetic cell, which is twice as large as the crystal's primitive cell and folds its bands.", "HSE06 with spin–orbit coupling isn't set up here for magnets.", "Spin–orbit coupling, which is left out, may change this gap.", "An atomic sphere holds only a third to three quarters of a 4d or 5d ion's spin.", "The remaining notes are on the crystal's structure and ground state.", "The ground state's two gaps alone don't show whether spin–orbit coupling has inverted the bands.", "The magnetic orders were compared without spin–orbit coupling, which is strong on Ir, and can change which is lowest.", "r²SCAN can choose the wrong magnetic order, or give one to a crystal that really has none."], "caution": "Some of these results are doubtful; see the notes after them.", "values": {"band_gap_eV": 1.01, "gap_type": "direct", "least_direct_gap_eV": 1.01, "band_gap_with_spin_orbit_eV": null, "sizes_of_the_largest_moments_within_atomic_spheres_μB": {"Ir": 0.4, "O": 0.14}}, "structure": {"cell": {"a": 5.764, "c": 14.219}, "sites": [["Ba", "2b", 0, 0, 0.25], ["Ba", "4f", "1/3", "2/3", 0.0837], ["Zn", "2a", 0, 0, 0], ["Ir", "4f", "1/3", "2/3", 0.6607], ["O", "6h", 0.51, 0.02, 0.25], ["O", "12k", 0.1729, 0.3458, 0.5835]], "relaxed_in": "r²SCAN", "starting_structure": "a calculated one from the Materials Project"}, "ground_state": {"method": "r²SCAN", "program": "The DFT code, and the DFT code for spin–orbit coupling, in r²SCAN's locally collinear form", "energy_above_hull_meV_per_atom": 9, "band_gap_eV": 0.07, "band_gap_with_spin_orbit_eV": 0.06, "magnetic_order": "antiferromagnetic"}, "notes_on_the_results": {"notes": ["HSE06's state is the lower of two that were found with the d or f orbitals filled differently, by 6 meV per atom.", "HSE06 can hold up moments and open a false gap in a compound of a 4d or 5d metal that is really a metal, as many ruthenates and molybdates are.", "The remaining notes are on the crystal's structure and ground state.", "By the formula's charges, its Ir has four 5d electrons, and in an octahedron spin–orbit coupling usually leaves such an ion with no moment (J = 0). So the real crystal may well have no moments on Ir, and no order of them. In our tests K₂OsBr₆ and Ba₂YIrO₆ kept their moments even with the coupling, though both are really non-magnetic (Warzanowski et al., doi:10.1103/PhysRevB.108.125120, 2023; and Hammerath et al., arXiv:1707.06027, 2017).", "The two runs' gaps are 0.06 eV with the coupling and 0.07 eV without it. With the coupling, single spins ended up to 88° from their starting order and axis, so its changes include that.", "With spin–orbit coupling, Ir's spin density can point many ways within each atom, and r²SCAN has no unique form for that. The run with it takes the locally collinear form, which follows the spin's direction at each point. The gap and Ir's spin can depend strongly on that choice, and on the code. The projected form, which is the DFT code's default and takes only the spin along one axis, tends to give narrower gaps, and the multicollinear form wider ones. None is known to be the most accurate."]}, "run_times": {"this_property": ["HSE06 single point with band energies (60 atoms, 8 k-points, bands at 8 k-points, spin-polarised): 3.9 min on 32 vCPUs (AMD EPYC).", "PBEsol+U single point, 2 runs (60 atoms, 4 k-points, spin-polarised): 1.8 to 2.8 min each on 4 vCPUs (AMD EPYC).", "PBEsol+U search for the lowest filling of the orbitals (60 atoms, 4 k-points, spin-polarised, light settings): 17 min on 16 vCPUs (AMD EPYC).", "PBEsol+U single point, 2 runs (60 atoms, 4 k-points, spin-polarised): 40 to 56 s each on 4 vCPUs (AMD EPYC).", "HSE06 single point with band energies, 2 runs (60 atoms, 8 k-points, spin-polarised): 27 min (bands at 8 k-points) and 28 min (bands at 7 k-points) on 32 vCPUs (AMD EPYC).", "Together these used 37 vCPU-hours."]}}